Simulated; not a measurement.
{"formula": "TiRh3", "space_group": "Pm-3m", "property": "the elastic constants, and the bulk, shear and Young's moduli, in HSE06", "method": {"name": "small strains in HSE06, starting from the crystal as relaxed in HSE06", "program": "dft", "run_in": "HSE06", "as_run": ["The DFT code strained the relaxed crystal in HSE06. Its stresses are corrected for a coarse k-mesh by runs of r²SCAN. r²SCAN has next to no gap there, so that correction is rough."], "in_general": "The crystal is relaxed in HSE06, with D3 dispersion if its ground state is in HSE06+D3 or has layers, chains or molecules, and strained slightly along each independent direction, in its magnetic order. Each cell's atoms are relaxed on a coarse k-mesh, and r²SCAN's change of stress on a fine one corrects for that, except in magnetic, correlated or nearly gapless insulators. The moduli are Hill's means at 0 K. The DFT code relaxes the crystal and each strained cell's atoms, and gives the stresses. Our own scripts combine them and fit the constants.", "caveats": ["Those differ slightly, which adds to the error of any difference between the runs, and can by itself fail a check."]}, "caution": "Some of these results are doubtful; see the notes after them.", "structure": {"cell": {"a": 3.802}, "sites": [["Ti", "1a", 0, 0, 0], ["Rh", "3c", 0, 0.5, 0.5]], "relaxed_in": "HSE06", "starting_structure": "a measured one from the Crystallography Open Database"}, "values": {"bulk_modulus_in_HSE06_in_GPa": 264, "shear_modulus_in_HSE06_in_GPa": 155, "Young's_modulus_in_HSE06_in_GPa": 390}, "notes_on_the_results": {"notes": ["The DFT code strained the relaxed crystal in HSE06. Its stresses are corrected for a coarse k-mesh by runs of r²SCAN. r²SCAN has next to no gap there, so that correction is rough.", "Elastic constants in GPa (atoms relaxed under strains of about 2%): C₁₁ = 414, C₁₂ = 189, C₄₄ = 193.", "A polycrystal, by Hill's mean: bulk modulus 264 GPa, shear modulus 155 GPa, Young's modulus 390 GPa, Poisson's ratio 0.25.", "With 686 k-points on the coarse mesh in place of 500, the bulk and shear moduli are 264 and 154 GPa, and single strains' stiffnesses move by up to 1%.", "Held at the hybrid's lattice and not its own, and with its atoms relaxed, r²SCAN gives a bulk modulus of 271 GPa and a shear modulus of 146 GPa."], "on_the_method": {"caveats": ["With 686 k-points on the coarse mesh in place of 500, the bulk and shear moduli are 264 and 154 GPa, and single strains' stiffnesses move by up to 1%."]}}, "run_times": {"this_calculation": ["r²SCAN relaxation in a fixed cell for the elastic constants, 3 runs (4 atoms, 19×19×19 k-mesh, 1 step): 5 to 11 s each on 16 vCPUs (AMD EPYC), summing to 27 s.", "HSE06 relaxation in a fixed cell for the elastic constants, 2 runs (4 atoms, 500 k-points, 1 step): 33 s each on 16 vCPUs (AMD EPYC).", "r²SCAN single point for the elastic constants, 4 runs (4 atoms): from 6 s (500 k-points) to 6 s (686 k-points) on 4 vCPUs (Intel Xeon), summing to 24 s.", "r²SCAN single point for the elastic constants, 2 runs (4 atoms, 19×19×19 k-mesh): 9 to 11 s each on 16 vCPUs (AMD EPYC).", "HSE06 single point for the elastic constants, 2 runs (4 atoms, 686 k-points): 67 s to 2.3 min each on 16 vCPUs.", "Together these used 86 vCPU-minutes."]}}